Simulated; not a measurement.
{"property": "XPS core-level shifts at a defect", "host": "monoclinic ZrO₂", "formula": "ZrO2", "space_group": "P2_1/c", "defect": "Nb on a site of Zr next to Sr on a site of Zr", "symbol": "Nb_Zr–Sr_Zr(-1)", "charge": -1, "series": ["Core-level shifts of Nb in monoclinic ZrO₂", "Core-level shifts of Sr in monoclinic ZrO₂", "Core-level shifts of the host's atoms around a guest on a site of Zr next to Sr on a site of Zr in monoclinic ZrO₂"], "method": "Every value is calculated by DFT, and not measured, in the plane-wave PAW program VASP 6.6.1. The cell has 144 sites, on a lattice from r²SCAN in our DFT code, with one mean-value k-point, a cutoff of 410 eV and the PAW files Nb_sv, O, Sr_sv and Zr_sv. The start is the lowest state of this charge in an earlier search of many sites, shapes and spins, in r²SCAN and HSE06. Its relaxation is in the meta-GGA r²SCAN, as a closed shell. That state's bonds, charges and core levels are used to choose at most three atoms, within 5.5 Å of the defect. On that structure, r²SCAN, the screened hybrid HSE06 and the GGA PBEsol give each one's binding energy as the difference of two total energies (ΔSCF), without and with a whole core hole. Its electron leaves the cell, the valence electrons relax, and the atoms and the other core electrons are held. The hole has no spin, and there is no spin–orbit coupling. Such an energy holds a constant of the PAW file, so only its shift is given, from a reference in the same supercell. Our own code aligns each cell with the perfect one by its far atoms' core levels, and takes out the potential of a charged defect's images, as Kumagai and Oba's point charges (Phys. Rev. B 89, 195205) in the crystal's calculated static permittivity. Bader charges are from critic2, with the smooth valence density summed in the whole density's basins, so they can differ from all-electron ones. The warm-ups start from neutral atoms' density, which in a charged cell draws a harmless warning from VASP's mixer (BRMIX).", "definitions": "A positive shift is to a higher binding energy. It's that between two peaks of one sample, with one Fermi level, in the limit of few defects. A defect that moves the Fermi level also moves all the peaks together, which isn't counted. A charged defect's own potential is counted, with no screening by free carriers or by a nearby defect of the other sign. The initial-state part is from the Kohn–Sham core level in the ground state, and the screening part is the rest, which is negative where the electrons screen the hole better than at the reference. The final state is the one that an SCF with a closed shell reached, and there are no satellites, widths or intensities. Few atoms lie beside a dilute defect, so a shift doesn't show that its peak could be seen. A small v is a vacancy.", "lab_check": "This method missed its lab check, whose mark was a mean miss of 25%. On 36 shifts of a host's atom with one or two known bonds changed, r²SCAN's mean miss was 0.63 eV, or 56% of the measured shifts' mean size (59% in HSE06 and 52% in PBEsol). Of the 34 that were measured at 0.3 eV or more, it gave 33 the right sign and 1 almost no shift, but it gave the smaller shift of Si–H in silicon the wrong sign. All are lines of O, C, Si, Ge or As, so no metal's line was checked, and none was measured at a lone defect in a bulk crystal. They are of the same bond at a surface, at an interface or in a film, where its strain, screening and charge differ. Our shift was too large in 13 of the 14 where our defect was charged (mostly O–H), and too small in 15 of the 22 where it was neutral. On 6 shifts between two forms of a guest, mostly in heavily doped or implanted samples, r²SCAN's mean miss was 2.55 eV (89%), with every sign right. Most of that miss is from two shifts in SiO₂ between forms of opposite charge, which it made about 2.5 times too large.", "known_error": "In our tests in r²SCAN, a cell about twice as large moved 35 shifts at 16 charged defects by a mean 0.02 eV (1.5% of their mean size) and at most 0.08, and 12 shifts at 6 neutral ones by a mean 0.04 eV (6%) and at most 0.15, at a deep defect in silicon. A cutoff of 600 eV with harder PAW files for the light elements moved 20 shifts by a mean 0.01 eV (0.7%). Like atoms' core levels in the perfect cells differ by up to 0.04 eV, and mostly by under 0.01, so a shift of under 0.1 eV means little. Searching 61 defects again, with three times the random moves, found a lower state at 7 of their 183 stable charges (4%).", "lines": [{"line": "Nb 3d", "atom": "Nb1", "which": "the defect's own Nb", "neighbours_in_r²SCAN": "7 O at 1.84 to 2.26 Å", "Bader_charge_in_r²SCAN_e": 2.8, "against": "the line of Nb_Zr(+1) in the same crystal", "shift_eV": {"r²SCAN": -0.51, "HSE06": -0.55, "PBEsol": -0.49}, "agreement_between_methods": "The three methods agree on the sign. They span 0.06 eV, or 12% of their mean size.", "parts_in_r²SCAN_eV": {"initial_state": -0.57, "screening": 0.06}, "alignment_and_images_included_in_r²SCAN_eV": -0.37, "reference_sites_in_r²SCAN": [{"neighbours": "7 O at 1.92 to 2.26 Å", "Bader_charge_e": 2.83}]}, {"line": "Sr 3d", "atom": "Sr2", "which": "the defect's own Sr", "neighbours_in_r²SCAN": "7 O at 2.28 to 2.45 Å", "Bader_charge_in_r²SCAN_e": 1.58, "against": "the line of Sr_Zr(-2) in the same crystal", "shift_eV": {"r²SCAN": 0.27, "HSE06": 0.28, "PBEsol": 0.26}, "agreement_between_methods": "The three methods agree on the sign. They span 0.02 eV, or 7% of their mean size.", "parts_in_r²SCAN_eV": {"initial_state": 0.27, "screening": 0.0}, "alignment_and_images_included_in_r²SCAN_eV": 0.16, "reference_sites_in_r²SCAN": [{"neighbours": "7 O at 2.28 to 2.47 Å", "Bader_charge_e": 1.58}]}, {"line": "O 1s", "atom": "O3", "which": "the O whose bonds the defect changes most, or one of several such, which is on or near a site of its own, 1.8 Å from the nearest part of the defect", "neighbours_in_r²SCAN": "1 Nb at 1.84 Å, 1 Zr at 2.18 Å and 1 Sr at 2.35 Å", "Bader_charge_in_r²SCAN_e": -1.17, "against": "the line of O on the same kind of site in the perfect crystal", "shift_eV": {"r²SCAN": -0.06, "HSE06": -0.06, "PBEsol": -0.08}, "shift_from_the_mean_line_of_all_its_sites_eV": {"r²SCAN": -0.29, "HSE06": -0.31, "PBEsol": -0.3}, "agreement_between_methods": "The three methods agree that it's within 0.1 eV of zero. They span 0.02 eV.", "parts_in_r²SCAN_eV": {"initial_state": 0.1, "screening": -0.16}, "alignment_and_images_included_in_r²SCAN_eV": -0.21, "reference_sites_in_r²SCAN": [{"share": 0.5, "neighbours": "4 Zr at 2.15 to 2.27 Å", "Bader_charge_e": -1.36, "shift_from_the_mean_eV": 0.22}, {"is_this_atom's": true, "share": 0.5, "neighbours": "3 Zr at 2.05 to 2.16 Å", "Bader_charge_e": -1.3, "shift_from_the_mean_eV": -0.22}]}], "structure_in_r²SCAN": {"shape": "One Nb lies on a 7-fold site of Zr, with 7 O at 1.84 to 2.26 Å. One Sr lies on a 7-fold site of Zr, with 7 O at 2.28 to 2.45 Å. Those two atoms are 4.00 Å apart.", "largest_force_eV_per_Å": 0.03, "triplet_above_the_closed_shell_at_this_structure_and_k_point_eV": 3.91, "nearest_and_most_shifted_atoms": {"columns": "atom, x, y and z (Å from the defect's middle), Bader charge (e), and initial-state shift (eV; Nb 3d, O 1s, Sr 3d and Zr 3d) from its own site in the perfect crystal, or for one of the defect's own atoms from its reference", "rows": ["Nb1 1.449 -1.366 -0.206 +2.80 -0.57", "Sr2 -1.449 1.367 0.206 +1.58 +0.27", "O3 -0.110 -0.427 -0.494 -1.17 +0.10", "O4 0.352 -2.832 0.461 -1.24 +0.40", "O5 2.110 0.075 1.157 -1.32 +0.11", "O6 2.998 -2.422 -1.139 -1.32 +0.14", "O7 0.771 -1.986 -2.115 -1.27 +0.02", "O8 2.590 -2.375 1.437 -1.33 +0.02", "O9 2.526 0.211 -1.405 -1.34 -0.04", "O10 0.511 2.452 0.615 -1.29 -0.65", "O11 -2.259 2.938 -1.334 -1.34 -0.53", "O12 -0.638 0.595 2.352 -1.28 -0.61", "O13 -2.703 2.988 1.518 -1.34 -0.43", "O14 -2.644 0.138 -1.533 -1.35 -0.47", "O15 -3.180 0.071 1.349 -1.35 -0.62", "Zr16 -1.024 -0.904 -2.420 +2.65 -0.10", "O17 2.765 2.845 1.485 -1.36 -0.43"]}, "references": {"Nb_Zr(+1)": "One Nb lies on a 7-fold site of Zr, with 7 O at 1.92 to 2.26 Å.", "Sr_Zr(-2)": "One Sr lies on a 7-fold site of Zr, with 7 O at 2.28 to 2.47 Å."}, "primitive_cell_Å": ["5.1534 0.0000 -0.0098", "0.0000 5.2249 0.0000", "-0.8617 0.0000 5.2606"], "supercell_matrix": [[-1, -2, -1], [1, -2, 1], [-2, 1, 1]], "nearest_image_Å": 12.5}, "run_times": ["r²SCAN relaxation in VASP, with core levels and a triplet's single point, 3 runs (144 atoms): 1,502 to 2,032 s each on 16 vCPUs (AMD EPYC).", "r²SCAN relaxation of the perfect cell in VASP, with core levels and Bader charges (144 atoms): 405 s on 16 vCPUs (AMD EPYC).", "r²SCAN single point in VASP, and its Bader charges in critic2, 4 runs (144 atoms): 184 to 312 s each on 16 vCPUs (AMD EPYC).", "r²SCAN single points without a core hole and with each, in VASP, from a semilocal warm-up, 4 runs (144 atoms): 569 to 1,156 s each on 16 vCPUs (AMD EPYC, Intel Xeon).", "HSE06 single point without a core hole, in VASP, from a semilocal warm-up, 4 runs (144 atoms): 879 to 1,351 s each on 16 vCPUs (AMD EPYC, Intel Xeon).", "HSE06 single point with a core hole, in VASP, from a semilocal warm-up, 7 runs (144 atoms): 940 to 1,468 s each on 16 vCPUs (AMD EPYC, Intel Xeon).", "PBEsol single points without a core hole and with each, in VASP, from a semilocal warm-up, 4 runs (144 atoms): 247 to 541 s each on 16 vCPUs (AMD EPYC, Intel Xeon).", "PBEsol single point without a core hole, in VASP, from a semilocal warm-up (144 atoms): 140 s on 16 vCPUs (AMD EPYC)."]}